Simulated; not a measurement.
{"formula": "MnRhGe", "space_group": "P-62m", "property": "relaxed structure and formation energy", "method": {"name": "r²SCAN", "program": "dft", "known_error": "On magnetic metals in our tests, it missed measured formation enthalpies by 0.08 eV per atom and volumes by 2% on average. Its competing phases and elements may have used one too. Put on one zero, their energies agreed within 0.13 meV per atom in nine of ten, but about one magnetic run in fifty ended in another state."}, "notes": ["A learned potential took the relaxation's first steps, and DFT finished it. No distortion of lower symmetry was looked for, except any that an order of spins or orbitals brings, so the crystal may be unstable against one.", "The hull is built from a list of measured and predicted phases of these elements, in the same method. Most of those were relaxed by a learned potential and then loosely by DFT, which in a few left the potential's cell as it was.", "In our tests the cohesive energies of 22 transition metals missed by 0.4 eV per atom on average, and a compound carries its elements' errors in proportion.", "The states at the Fermi level are averaged over about 0.1 eV.", "A label such as Ge1 counts that element's sites, in the structure's order.", "The formation energy is relative to antiferromagnetic δ-Mn (lower in r²SCAN than its usual form), fcc Rh and diamond Ge.", "r²SCAN can give a metal moments that are too large, or that the real one lacks, and can choose the wrong order.", "r²SCAN's large moments on Mn made several metals' volumes over 5% too large in our tests."], "structure": {"cell": {"a": 6.509, "c": 3.624}, "sites": [["Mn", "3f", 0.4081, 0, 0], ["Rh", "3g", 0.7433, 0, 0.5], ["Ge", "1a", 0, 0, 0], ["Ge", "2d", "1/3", "2/3", 0.5]], "relaxed_in": "r²SCAN", "before_relaxation": {"source": "a calculated one from the Materials Project", "space_group": "P-62m", "cell": {"a": 6.518, "c": 3.622}, "sites": [["Mn", "3f", 0.4076, 0, 0], ["Rh", "3g", 0.7431, 0, 0.5], ["Ge", "1a", 0, 0, 0], ["Ge", "2d", "1/3", "2/3", 0.5]]}}, "values": {"formation_energy_eV_per_atom": -0.528, "energy_above_hull_meV_per_atom": 0, "cohesive_energy_eV_per_atom": 4.71, "band_gap_eV": 0.0, "states_at_fermi_level_per_eV_per_atom": 0.27, "unenhanced_sommerfeld_coefficient_mJ_per_K2_per_mol_of_atoms": 0.64, "density_g_per_cm3": 8.63, "volume_Å3_per_atom": 14.78, "magnetic_order": "ferromagnetic", "kind_of_order_is_decided_in_this_method": true, "net_moment_μB_per_formula_unit": 4.05, "dimensions_of_bonding": 3, "is_polar": false, "nearest_neighbours_Å": {"Rh–Ge": 2.46, "Mn–Ge": 2.66}, "neighbours": {"Mn": "5 Ge (1 at 2.66 and 4 at 2.68 Å) and 6 Rh (2 at 2.84 and 4 at 2.95 Å)", "Rh": "4 Ge at 2.46 Å, 6 Mn (2 at 2.84 and 4 at 2.95 Å) and 2 Rh at 2.89 Å", "Ge1": "6 Rh at 2.46 Å and 3 Mn at 2.66 Å", "Ge2": "3 Rh at 2.46 Å and 6 Mn at 2.68 Å"}, "shortest_distances_of_other_pairs_Å": {"Mn–Mn": 3.42, "Ge–Ge": 3.62}, "lowest_mixture_of_other_formulas": [{"formula": "Rh2MnGe", "space_group": "Fm-3m", "share_of_atoms": 0.5, "formation_energy_eV_per_atom": -0.586, "structure_is_from": "the Materials Project"}, {"formula": "Mn5Ge3", "space_group": "P6_3/mcm", "share_of_atoms": 0.333, "formation_energy_eV_per_atom": -0.193, "structure_is_from": "the Materials Project"}, {"formula": "RhGe", "space_group": "Pnma", "share_of_atoms": 0.167, "formation_energy_eV_per_atom": -0.558, "structure_is_from": "the Materials Project"}], "energy_above_that_mixture_meV_per_atom": -78}, "measured": ["Measured on MnGeRh (Ima2): volume 14.71 Å³/atom (diffraction)."], "notes_on_the_results": {"notes": ["Another structure of this formula, a measured one (COD 1535989) in space group Ima2, lies 3 meV per atom below the crystal, which counts as a tie, and has nearly the same volume.", "The relaxed crystal is itself among the listed phases, one from the Materials Project, and the Materials Project or the COD lists a sample in its space group.", "Its electrons could fill whole bands, but these overlap the next by at least 1.45 eV."]}, "run_times": {"relaxation_and_ground_state": ["The learned potential PET-OMat, first guess at the structure, which DFT may not use (9 atoms): 8 s on 4 vCPUs (AMD EPYC).", "r²SCAN single point, 5 runs (9 atoms, spin-polarised): from 13 s (112 k-points) to 52 s (896 k-points) on 4 vCPUs (AMD EPYC), summing to 2.4 min.", "r²SCAN single point, 9 runs (spin-polarised): from 16 s (18 atoms, 6×6×6 k-mesh, light settings) to 42 s (36 atoms, 108 k-points, light settings) on 16 vCPUs, summing to 4.1 min.", "r²SCAN relaxation, 3 runs (spin-polarised): from 15 s (9 atoms, 360 k-points, 5 steps) to 39 s (18 atoms, 150 k-points, 5 steps) on 16 vCPUs (AMD EPYC), summing to 81 s.", "r²SCAN single point with band energies (9 atoms, 896 k-points, bands at 148 k-points, spin-polarised): 80 s on 16 vCPUs (Intel Xeon).", "Together these used 2.0 vCPU-hours."]}}